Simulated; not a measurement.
{"material": "amorphous Al₀.₅In₀.₅O₁.₂₉N₀.₁₄ on GaN", "family": "amorphous insulators on GaN and silicon carbide", "design": {"channel": "GaN", "host": "Al", "guest": "In", "share": 0.5, "nitrogen": 0.1}, "what": "one periodic stack of amorphous Al₀.₅In₀.₅O₁.₂₉N₀.₁₄ and GaN(0001), with two interfaces", "formula": "Al26Ga120In26H18N128O75", "method": "Quenched from the melt with the learned potential PET-MAD, and partly relaxed in r²SCAN with the channel's inner planes held. The barriers use this stack's line-up, HSE06 edges for the channel, and dielectric-dependent PBE0 edges for the vibrating glass. The channel is two mirrored halves, whose backs are capped with hydrogen and face each other across a gap.", "check_against_measurements": {"summary": "Barriers for holes were compared with 18 photoemission values from three groups, mostly of simple oxides on GaN. A change of insulator within one group's values was 0.63 eV off, against 1.03 eV for predicting no change, but among the metal oxides alone it was hardly better than predicting no change. Barriers for electrons failed the same check (1.6 eV off, no better than no change), and oxynitrides, the interface's own dipole and the other properties are unchecked.", "properties": {"barrier for holes": {"bar": "missed, with an error in a change of 0.63 eV, where 0.5 was allowed and predicting no change gives 1.03", "least_change_taken_as_resolved": "0.65 eV"}}, "failed": {"barrier for electrons": "an error in a change of 1.63 eV, against a bar of 0.50 and 1.60 for predicting no change"}}, "caveats": ["By our own rule, a cell is partly crystallised if its cations' strongest Bragg peak is over half a perfect crystal's. Glassy ones have 0.15 to 0.4 of it, and some lie between.", "The hybrid's gaps of these glasses can miss those of real films by about 2 eV either way. Silica's is 9.9 eV against a measured 8.9 (Afanas'ev and Stesmans, 2000), and MgO's barriers on GaN are 2.3 eV for holes and 0.1 for electrons, against a measured 1.2 and 2.8 (Supardan and colleagues, 2019)."], "caution": "Some of these results are doubtful; see the notes after them.", "against_photoemission": "This very pair wasn't compared. In the check's Al₂O₃ on GaN, the insulator's conduction edge over the channel's valence edge is 0.13 eV above the median of 3 series of measurements (whose values span 0.8 eV), and the barrier for holes is within 0.1 eV of the median of 2 series of measurements (whose values span 0.8 eV). In the check's Al₀.₆₄Ti₀.₃₆O₁.₆₈ on GaN, the insulator's conduction edge over the channel's valence edge is 1.55 eV above one group's measured value, and the barrier for holes is 0.66 eV above one group's measured value. Nitrogen moves the valence edge, and this design may miss by another amount.", "quench_ps": 13.8, "partly_crystallised": false, "strongest_bragg_peak_of_the_cations": 0.269, "barriers_ev": {"electrons": -0.712, "holes": 0.972}, "r2scan_gap_at_one_k_point_ev": 1.639, "largest_force_left_ev_angstrom": 0.048, "structure_from_learned_potential": {"lattice_angstrom": [[9.567, 5.524, 0.0], [-9.567, 5.524, 0.0], [0.0, 0.0, 46.689]], "sites_fractional": [["Ga", 0.9998, 0.5035, 0.6033], ["Ga", 0.1685, 0.8401, 0.6015], ["Ga", 0.9921, 0.9929, 0.6029], ["Ga", 0.1659, 0.3295, 0.601], ["Ga", 0.3316, 0.6664, 0.5987], ["Ga", 0.3323, 0.1645, 0.6005], ["Ga", 0.4995, 0.5014, 0.6002], ["Ga", 0.6679, 0.837, 0.6009], ["Ga", 0.498, 0.0004, 0.6024], ["Ga", 0.6669, 0.3306, 0.6007], ["Ga", 0.8311, 0.6649, 0.5999], ["Ga", 0.8281, 0.164, 0.6008], ["N", 0.1645, 0.6691, 0.5878], ["N", 0.3345, 0.0013, 0.5866], ["N", 0.1626, 0.1606, 0.5877], ["N", 0.3307, 0.4974, 0.5866], ["N", 0.5, 0.8354, 0.5871], ["N", 0.4997, 0.3339, 0.5877], ["N", 0.6656, 0.6686, 0.5868], ["N", 0.8322, 0.0007, 0.5869], ["N", 0.6638, 0.1645, 0.5866], ["N", 0.8328, 0.4981, 0.5873], ["N", 0.9993, 0.8319, 0.5871], ["N", 0.9984, 0.3344, 0.5886], ["Ga", 0.1655, 0.6669, 0.5457], ["Ga", 0.3338, 1.0, 0.5454], ["Ga", 0.1657, 0.1653, 0.5459], ["Ga", 0.3328, 0.4991, 0.5451], ["Ga", 0.5007, 0.8346, 0.5455], ["Ga", 0.5, 0.3332, 0.5456], ["Ga", 0.6666, 0.6673, 0.5453], ["Ga", 0.8337, 0.0002, 0.5455], ["Ga", 0.6661, 0.166, 0.5454], ["Ga", 0.8337, 0.4996, 0.5456], ["Ga", 0.0004, 0.8338, 0.5456], ["Ga", 0.9997, 0.3338, 0.5462], ["N", 0.0, 0.5, 0.5316], ["N", 0.1667, 0.8333, 0.5316], ["N", 0.0, 0.0, 0.5316], ["N", 0.1667, 0.3333, 0.5316], ["N", 0.3333, 0.6667, 0.5316], ["N", 0.3333, 0.1667, 0.5316], ["N", 0.5, 0.5, 0.5316], ["N", 0.6667, 0.8333, 0.5316], ["N", 0.5, 0.0, 0.5316], ["N", 0.6667, 0.3333, 0.5316], ["N", 0.8333, 0.6667, 0.5316], ["N", 0.8333, 0.1667, 0.5316], ["Ga", 0.0, 0.5, 0.4897], ["Ga", 0.1667, 0.8333, 0.4897], ["Ga", 0.0, 0.0, 0.4897], ["Ga", 0.1667, 0.3333, 0.4897], ["Ga", 0.3333, 0.6667, 0.4897], ["Ga", 0.3333, 0.1667, 0.4897], ["Ga", 0.5, 0.5, 0.4897], ["Ga", 0.6667, 0.8333, 0.4897], ["Ga", 0.5, 0.0, 0.4897], ["Ga", 0.6667, 0.3333, 0.4897], ["Ga", 0.8333, 0.6667, 0.4897], ["Ga", 0.8333, 0.1667, 0.4897], ["N", 0.1667, 0.6667, 0.476], ["N", 0.3333, 1.0, 0.476], ["N", 0.1667, 0.1667, 0.476], ["N", 0.3333, 0.5, 0.476], ["N", 0.5, 0.8333, 0.476], ["N", 0.5, 0.3333, 0.476], ["N", 0.6667, 0.6667, 0.476], ["N", 0.8333, 1.0, 0.476], ["N", 0.6667, 0.1667, 0.476], ["N", 0.8333, 0.5, 0.476], ["N", 0.0, 0.8333, 0.476], ["N", 1.0, 0.3333, 0.476], ["Ga", 0.1667, 0.6667, 0.4341], ["Ga", 0.3333, 1.0, 0.4341], ["Ga", 0.1667, 0.1667, 0.4341], ["Ga", 0.3333, 0.5, 0.4341], ["Ga", 0.5, 0.8333, 0.4341], ["Ga", 0.5, 0.3333, 0.4341], ["Ga", 0.6667, 0.6667, 0.4341], ["Ga", 0.8333, 1.0, 0.4341], ["Ga", 0.6667, 0.1667, 0.4341], ["Ga", 0.8333, 0.5, 0.4341], ["Ga", 0.0, 0.8333, 0.4341], ["Ga", 1.0, 0.3333, 0.4341], ["N", 0.0, 0.5, 0.4204], ["N", 0.1667, 0.8333, 0.4204], ["N", 0.0, 0.0, 0.4204], ["N", 0.1667, 0.3333, 0.4204], ["N", 0.3333, 0.6667, 0.4204], ["N", 0.3333, 0.1667, 0.4204], ["N", 0.5, 0.5, 0.4204], ["N", 0.6667, 0.8333, 0.4204], ["N", 0.5, 0.0, 0.4204], ["N", 0.6667, 0.3333, 0.4204], ["N", 0.8333, 0.6667, 0.4204], ["N", 0.8333, 0.1667, 0.4204], ["Ga", 0.0, 0.5, 0.3784], ["Ga", 0.1667, 0.8333, 0.3784], ["Ga", 0.0, 0.0, 0.3784], ["Ga", 0.1667, 0.3333, 0.3784], ["Ga", 0.3333, 0.6667, 0.3784], ["Ga", 0.3333, 0.1667, 0.3784], ["Ga", 0.5, 0.5, 0.3784], ["Ga", 0.6667, 0.8333, 0.3784], ["Ga", 0.5, 0.0, 0.3784], ["Ga", 0.6667, 0.3333, 0.3784], ["Ga", 0.8333, 0.6667, 0.3784], ["Ga", 0.8333, 0.1667, 0.3784], ["N", 0.1667, 0.6667, 0.3647], ["N", 0.3333, 1.0, 0.3647], ["N", 0.1667, 0.1667, 0.3647], ["N", 0.3333, 0.5, 0.3647], ["N", 0.5, 0.8333, 0.3647], ["N", 0.5, 0.3333, 0.3647], ["N", 0.6667, 0.6667, 0.3647], ["N", 0.8333, 1.0, 0.3647], ["N", 0.6667, 0.1667, 0.3647], ["N", 0.8333, 0.5, 0.3647], ["N", 0.0, 0.8333, 0.3647], ["N", 1.0, 0.3333, 0.3647], ["H", 0.3333, 1.0, 0.3429], ["H", 0.1667, 0.1667, 0.3429], ["H", 0.3333, 0.5, 0.3429], ["H", 0.5, 0.8333, 0.3429], ["H", 0.6667, 0.6667, 0.3429], ["H", 0.6667, 0.1667, 0.3429], ["H", 0.8333, 0.5, 0.3429], ["H", 0.0, 0.8333, 0.3429], ["H", 1.0, 0.3333, 0.3429], ["Ga", 0.999, 0.4953, 0.0021], ["Ga", 0.1634, 0.8323, 0.0013], ["Ga", 0.9986, 0.0005, 0.9986], ["Ga", 0.1677, 0.3329, 0.9991], ["Ga", 0.3352, 0.6677, 0.0005], ["Ga", 0.3329, 0.165, 0.9969], ["Ga", 0.5052, 0.5031, 0.9997], ["Ga", 0.6678, 0.8362, 0.0024], ["Ga", 0.4999, 0.9994, 0.0011], ["Ga", 0.6652, 0.3316, 0.0003], ["Ga", 0.8365, 0.6679, 0.0026], ["Ga", 0.8335, 0.1671, 0.0024], ["N", 0.166, 0.6649, 0.0141], ["N", 0.3324, 0.0011, 0.013], ["N", 0.1696, 0.1678, 0.0126], ["N", 0.3352, 0.4993, 0.0127], ["N", 0.4998, 0.8328, 0.0148], ["N", 0.4972, 0.3314, 0.0124], ["N", 0.6689, 0.6691, 0.0148], ["N", 0.8348, 0.0015, 0.0146], ["N", 0.6647, 0.1663, 0.0149], ["N", 0.8325, 0.4986, 0.0145], ["N", 0.0005, 0.837, 0.0146], ["N", 0.0037, 0.3318, 0.0145], ["Ga", 0.1669, 0.6666, 0.0558], ["Ga", 0.3334, 0.0011, 0.0552], ["Ga", 0.1675, 0.1668, 0.0546], ["Ga", 0.3335, 0.4996, 0.055], ["Ga", 0.4999, 0.8333, 0.0561], ["Ga", 0.499, 0.3325, 0.0548], ["Ga", 0.6667, 0.6667, 0.0561], ["Ga", 0.8343, 0.0002, 0.056], ["Ga", 0.6662, 0.1667, 0.0561], ["Ga", 0.8329, 0.4995, 0.056], ["Ga", 0.0003, 0.8346, 0.0559], ["Ga", 0.0011, 0.333, 0.0561], ["N", 0.0, 0.5, 0.0693], ["N", 0.1667, 0.8333, 0.0693], ["N", 0.0, 0.0, 0.0693], ["N", 0.1667, 0.3333, 0.0693], ["N", 0.3333, 0.6667, 0.0693], ["N", 0.3333, 0.1667, 0.0693], ["N", 0.5, 0.5, 0.0693], ["N", 0.6667, 0.8333, 0.0693], ["N", 0.5, 0.0, 0.0693], ["N", 0.6667, 0.3333, 0.0693], ["N", 0.8333, 0.6667, 0.0693], ["N", 0.8333, 0.1667, 0.0693], ["Ga", 0.0, 0.5, 0.1113], ["Ga", 0.1667, 0.8333, 0.1113], ["Ga", 0.0, 0.0, 0.1113], ["Ga", 0.1667, 0.3333, 0.1113], ["Ga", 0.3333, 0.6667, 0.1113], ["Ga", 0.3333, 0.1667, 0.1113], ["Ga", 0.5, 0.5, 0.1113], ["Ga", 0.6667, 0.8333, 0.1113], ["Ga", 0.5, 0.0, 0.1113], ["Ga", 0.6667, 0.3333, 0.1113], ["Ga", 0.8333, 0.6667, 0.1113], ["Ga", 0.8333, 0.1667, 0.1113], ["N", 0.1667, 0.6667, 0.125], ["N", 0.3333, 1.0, 0.125], ["N", 0.1667, 0.1667, 0.125], ["N", 0.3333, 0.5, 0.125], ["N", 0.5, 0.8333, 0.125], ["N", 0.5, 0.3333, 0.125], ["N", 0.6667, 0.6667, 0.125], ["N", 0.8333, 1.0, 0.125], ["N", 0.6667, 0.1667, 0.125], ["N", 0.8333, 0.5, 0.125], ["N", 0.0, 0.8333, 0.125], ["N", 1.0, 0.3333, 0.125], ["Ga", 0.1667, 0.6667, 0.1669], ["Ga", 0.3333, 1.0, 0.1669], ["Ga", 0.1667, 0.1667, 0.1669], ["Ga", 0.3333, 0.5, 0.1669], ["Ga", 0.5, 0.8333, 0.1669], ["Ga", 0.5, 0.3333, 0.1669], ["Ga", 0.6667, 0.6667, 0.1669], ["Ga", 0.8333, 1.0, 0.1669], ["Ga", 0.6667, 0.1667, 0.1669], ["Ga", 0.8333, 0.5, 0.1669], ["Ga", 0.0, 0.8333, 0.1669], ["Ga", 1.0, 0.3333, 0.1669], ["N", 0.0, 0.5, 0.1806], ["N", 0.1667, 0.8333, 0.1806], ["N", 0.0, 0.0, 0.1806], ["N", 0.1667, 0.3333, 0.1806], ["N", 0.3333, 0.6667, 0.1806], ["N", 0.3333, 0.1667, 0.1806], ["N", 0.5, 0.5, 0.1806], ["N", 0.6667, 0.8333, 0.1806], ["N", 0.5, 0.0, 0.1806], ["N", 0.6667, 0.3333, 0.1806], ["N", 0.8333, 0.6667, 0.1806], ["N", 0.8333, 0.1667, 0.1806], ["Ga", 0.0, 0.5, 0.2225], ["Ga", 0.1667, 0.8333, 0.2225], ["Ga", 0.0, 0.0, 0.2225], ["Ga", 0.1667, 0.3333, 0.2225], ["Ga", 0.3333, 0.6667, 0.2225], ["Ga", 0.3333, 0.1667, 0.2225], ["Ga", 0.5, 0.5, 0.2225], ["Ga", 0.6667, 0.8333, 0.2225], ["Ga", 0.5, 0.0, 0.2225], ["Ga", 0.6667, 0.3333, 0.2225], ["Ga", 0.8333, 0.6667, 0.2225], ["Ga", 0.8333, 0.1667, 0.2225], ["N", 0.1667, 0.6667, 0.2362], ["N", 0.3333, 1.0, 0.2362], ["N", 0.1667, 0.1667, 0.2362], ["N", 0.3333, 0.5, 0.2362], ["N", 0.5, 0.8333, 0.2362], ["N", 0.5, 0.3333, 0.2362], ["N", 0.6667, 0.6667, 0.2362], ["N", 0.8333, 1.0, 0.2362], ["N", 0.6667, 0.1667, 0.2362], ["N", 0.8333, 0.5, 0.2362], ["N", 0.0, 0.8333, 0.2362], ["N", 1.0, 0.3333, 0.2362], ["H", 0.3333, 1.0, 0.2581], ["H", 0.1667, 0.1667, 0.2581], ["H", 0.3333, 0.5, 0.2581], ["H", 0.5, 0.8333, 0.2581], ["H", 0.6667, 0.6667, 0.2581], ["H", 0.6667, 0.1667, 0.2581], ["H", 0.8333, 0.5, 0.2581], ["H", 0.0, 0.8333, 0.2581], ["H", 1.0, 0.3333, 0.2581], ["O", 0.2243, 0.041, 0.6892], ["O", 0.3536, 0.3005, 0.7953], ["Al", 0.7862, 0.3564, 0.8861], ["In", 0.0878, 0.4004, 0.83], ["In", 0.3413, 0.6476, 0.7684], ["O", 0.8732, 0.0736, 0.7479], ["In", 0.8866, 0.2232, 0.7171], ["O", 0.8046, 0.1489, 0.6407], ["In", 0.2248, 0.3953, 0.7286], ["O", 0.2762, 0.5491, 0.8094], ["In", 0.9158, 0.0176, 0.8256], ["In", 0.7902, 0.0992, 0.8783], ["O", 0.0801, 0.0316, 0.7839], ["O", 0.4121, 0.1619, 0.7413], ["O", 0.6663, 0.3193, 0.6405], ["O", 0.8102, 0.8373, 0.6893], ["O", 0.95, 0.4055, 0.8705], ["N", 0.6509, 0.4609, 0.6938], ["O", 0.1932, 0.1514, 0.9078], ["In", 0.6365, 0.3057, 0.723], ["Al", 0.0675, 0.5857, 0.8789], ["O", 0.3126, 0.1647, 0.9556], ["Al", 0.2983, 0.1689, 0.7158], ["O", 0.9556, 0.1323, 0.6844], ["Al", 0.529, 0.2892, 0.8632], ["O", 0.7034, 0.4441, 0.8693], ["O", 0.1937, 0.8659, 0.641], ["In", 0.1879, 0.6904, 0.6605], ["O", 0.339, 0.6711, 0.9612], ["O", 0.4998, 0.5167, 0.6401], ["O", 0.818, 0.179, 0.9636], ["O", 0.6852, 0.8429, 0.9623], ["In", 0.4964, 0.3358, 0.6623], ["In", 0.9917, 0.6439, 0.9406], ["O", 0.0079, 0.027, 0.9603], ["O", 0.6711, 0.3279, 0.9609], ["O", 0.1499, 0.818, 0.9621], ["O", 0.502, 0.7911, 0.8058], ["N", 0.3643, 0.8858, 0.8369], ["O", 0.842, 0.68, 0.9626], ["O", 0.7842, 0.1021, 0.8343], ["O", 0.3458, 0.668, 0.6381], ["O", 0.789, 0.2948, 0.6873], ["O", 0.3204, 0.8514, 0.6872], ["Al", 0.1832, 0.1793, 0.8046], ["Al", 0.3427, 0.7036, 0.8318], ["N", 0.1534, 0.6394, 0.9138], ["O", 0.1589, 0.3093, 0.6403], ["Al", 0.4982, 0.6715, 0.6507], ["O", 0.2913, 0.8119, 0.7764], ["O", 0.494, 0.9812, 0.9619], ["Al", 0.8641, 0.759, 0.717], ["O", 0.9184, 0.4098, 0.8071], ["In", 0.3154, 0.8269, 0.9389], ["In", 0.6847, 0.9611, 0.7698], ["In", 0.0084, 0.6377, 0.8215], ["O", 0.5942, 0.3848, 0.7659], ["Al", 0.346, 0.136, 0.9176], ["In", 0.7914, 0.6577, 0.8737], ["O", 0.4531, 0.406, 0.8539], ["Al", 0.6292, 0.7458, 0.8172], ["O", 0.1628, 0.0941, 0.839], ["Al", 0.5904, 0.5434, 0.7642], ["O", 0.5708, 0.3054, 0.8213], ["O", 0.7116, 0.7672, 0.8512], ["O", 0.1798, 0.338, 0.8656], ["O", 0.6548, 0.8298, 0.6411], ["Al", 0.0144, 0.0408, 0.75], ["Al", 0.4963, 0.4136, 0.8175], ["In", 0.7165, 0.2351, 0.8184], ["Al", 0.3532, 0.4703, 0.8704], ["O", 0.8285, 0.6567, 0.639], ["O", 0.597, 0.076, 0.7878], ["Al", 0.9087, 0.8009, 0.662], ["N", 0.6036, 0.9327, 0.8987], ["O", 0.1721, 0.3268, 0.9577], ["In", 0.5421, 0.5586, 0.7084], ["Al", 0.4253, 0.941, 0.7989], ["O", 0.6504, 0.2024, 0.8654], ["Al", 0.8057, 0.9806, 0.6654], ["O", 0.1627, 0.1809, 0.735], ["O", 0.495, 0.281, 0.904], ["O", 0.556, 0.5407, 0.9615], ["O", 0.4751, 0.6752, 0.6874], ["O", 0.9815, 0.6296, 0.7766], ["In", 0.8289, 0.5008, 0.6674], ["Al", 0.3439, 0.0075, 0.6649], ["In", 0.999, 0.3253, 0.6604], ["O", 0.3341, 0.1608, 0.6408], ["In", 0.2241, 0.5066, 0.9328], ["O", 0.8219, 0.3308, 0.747], ["N", 0.9582, 0.9658, 0.6427], ["Al", 0.7046, 0.7051, 0.9494], ["O", 0.4966, 0.0231, 0.6414], ["O", 0.1262, 0.4796, 0.7584], ["N", 0.4246, 0.525, 0.748], ["O", 0.0799, 0.3998, 0.7022], ["O", 0.9504, 0.0544, 0.8716], ["O", 0.3495, 0.0598, 0.7979], ["In", 0.4669, 0.989, 0.8742], ["Al", 0.4462, 0.22, 0.7774], ["In", 0.6708, 0.0082, 0.9407], ["O", 0.7884, 0.2277, 0.9124], ["O", 0.3825, 0.5213, 0.9065], ["O", 0.9778, 0.4672, 0.9627], ["O", 0.72, 0.6625, 0.7405], ["N", 0.6952, 0.6617, 0.9117], ["O", 0.5918, 0.5815, 0.8022], ["Al", 0.9639, 0.4629, 0.7675], ["O", 0.0543, 0.2241, 0.8093], ["Al", 0.8216, 0.3275, 0.9454], ["O", 0.375, 0.1159, 0.8613], ["In", 0.1371, 0.1322, 0.6626], ["In", 0.4984, 0.8647, 0.7026], ["Al", 0.2638, 0.993, 0.8335], ["In", 0.1211, 0.8527, 0.7724], ["In", 0.5687, 0.7315, 0.891], ["O", 0.4247, 0.6439, 0.8569], ["O", 0.9996, 0.8798, 0.7395], ["O", 0.1019, 0.8494, 0.8181], ["O", 0.6802, 0.02, 0.6859], ["Al", 0.1335, 0.1607, 0.8722], ["O", 0.773, 0.8755, 0.7972], ["O", 0.8263, 0.467, 0.9187], ["In", 0.6191, 0.4441, 0.9298], ["O", 0.5076, 0.1515, 0.6855], ["O", 0.5196, 0.8335, 0.7448], ["O", 0.349, 0.3282, 0.6962], ["Al", 0.6525, 0.1531, 0.6627], ["O", 0.9805, 0.676, 0.8662], ["O", 0.348, 0.9826, 0.911], ["N", 0.0079, 0.5115, 0.6451], ["O", 0.162, 0.6128, 0.8469], ["Al", 0.1521, 0.1637, 0.9452], ["O", 0.9467, 0.7079, 0.69]]}, "structure_after_r2scan": {"lattice_angstrom": [[9.567, 5.524, 0.0], [-9.567, 5.524, 0.0], [0.0, 0.0, 46.689]], "sites_fractional": [["Ga", 0.0002, 0.5041, 0.6029], ["Ga", 0.1694, 0.8405, 0.6012], ["Ga", 0.9923, 0.9928, 0.6026], ["Ga", 0.1661, 0.3294, 0.6007], ["Ga", 0.3318, 0.6667, 0.5985], ["Ga", 0.3324, 0.1648, 0.6003], ["Ga", 0.4998, 0.5022, 0.6001], ["Ga", 0.6682, 0.8373, 0.6006], ["Ga", 0.4983, 0.0008, 0.602], ["Ga", 0.6671, 0.3308, 0.6005], ["Ga", 0.8315, 0.6653, 0.5997], ["Ga", 0.8282, 0.164, 0.6005], ["N", 0.1652, 0.6695, 0.5876], ["N", 0.3351, 0.0019, 0.5864], ["N", 0.1629, 0.1607, 0.5876], ["N", 0.3309, 0.4976, 0.5866], ["N", 0.5003, 0.8358, 0.587], ["N", 0.5001, 0.3346, 0.5878], ["N", 0.6661, 0.669, 0.5867], ["N", 0.8326, 0.001, 0.5867], ["N", 0.6641, 0.1648, 0.5865], ["N", 0.8328, 0.4983, 0.5872], ["N", 0.9998, 0.832, 0.587], ["N", 0.9986, 0.3345, 0.5885], ["Ga", 0.1657, 0.6671, 0.5456], ["Ga", 0.3339, 0.0001, 0.5452], ["Ga", 0.1657, 0.1652, 0.5458], ["Ga", 0.3329, 0.4992, 0.5451], ["Ga", 0.5008, 0.8347, 0.5454], ["Ga", 0.5001, 0.3335, 0.5456], ["Ga", 0.6668, 0.6674, 0.5452], ["Ga", 0.8336, 0.0002, 0.5454], ["Ga", 0.666, 0.166, 0.5453], ["Ga", 0.8337, 0.4997, 0.5456], ["Ga", 0.0005, 0.8338, 0.5456], ["Ga", 0.9997, 0.3338, 0.5461], ["N", 0.0, 0.5, 0.5316], ["N", 0.1667, 0.8333, 0.5316], ["N", 0.0, 0.0, 0.5316], ["N", 0.1667, 0.3333, 0.5316], ["N", 0.3333, 0.6667, 0.5316], ["N", 0.3333, 0.1667, 0.5316], ["N", 0.5, 0.5, 0.5316], ["N", 0.6667, 0.8333, 0.5316], ["N", 0.5, 0.0, 0.5316], ["N", 0.6667, 0.3333, 0.5316], ["N", 0.8333, 0.6667, 0.5316], ["N", 0.8333, 0.1667, 0.5316], ["Ga", 0.0, 0.5, 0.4897], ["Ga", 0.1667, 0.8333, 0.4897], ["Ga", 0.0, 0.0, 0.4897], ["Ga", 0.1667, 0.3333, 0.4897], ["Ga", 0.3333, 0.6667, 0.4897], ["Ga", 0.3333, 0.1667, 0.4897], ["Ga", 0.5, 0.5, 0.4897], ["Ga", 0.6667, 0.8333, 0.4897], ["Ga", 0.5, 0.0, 0.4897], ["Ga", 0.6667, 0.3333, 0.4897], ["Ga", 0.8333, 0.6667, 0.4897], ["Ga", 0.8333, 0.1667, 0.4897], ["N", 0.1667, 0.6667, 0.476], ["N", 0.3333, 1.0, 0.476], ["N", 0.1667, 0.1667, 0.476], ["N", 0.3333, 0.5, 0.476], ["N", 0.5, 0.8333, 0.476], ["N", 0.5, 0.3333, 0.476], ["N", 0.6667, 0.6667, 0.476], ["N", 0.8333, 1.0, 0.476], ["N", 0.6667, 0.1667, 0.476], ["N", 0.8333, 0.5, 0.476], ["N", 0.0, 0.8333, 0.476], ["N", 1.0, 0.3333, 0.476], ["Ga", 0.1667, 0.6667, 0.4341], ["Ga", 0.3333, 1.0, 0.4341], ["Ga", 0.1667, 0.1667, 0.4341], ["Ga", 0.3333, 0.5, 0.4341], ["Ga", 0.5, 0.8333, 0.4341], ["Ga", 0.5, 0.3333, 0.4341], ["Ga", 0.6667, 0.6667, 0.4341], ["Ga", 0.8333, 1.0, 0.4341], ["Ga", 0.6667, 0.1667, 0.4341], ["Ga", 0.8333, 0.5, 0.4341], ["Ga", 0.0, 0.8333, 0.4341], ["Ga", 1.0, 0.3333, 0.4341], ["N", 0.0, 0.5, 0.4204], ["N", 0.1667, 0.8333, 0.4204], ["N", 0.0, 0.0, 0.4204], ["N", 0.1667, 0.3333, 0.4204], ["N", 0.3333, 0.6667, 0.4204], ["N", 0.3333, 0.1667, 0.4204], ["N", 0.5, 0.5, 0.4204], ["N", 0.6667, 0.8333, 0.4204], ["N", 0.5, 0.0, 0.4204], ["N", 0.6667, 0.3333, 0.4204], ["N", 0.8333, 0.6667, 0.4204], ["N", 0.8333, 0.1667, 0.4204], ["Ga", 0.0, 0.5, 0.3784], ["Ga", 0.1667, 0.8333, 0.3784], ["Ga", 0.0, 0.0, 0.3784], ["Ga", 0.1667, 0.3333, 0.3784], ["Ga", 0.3333, 0.6667, 0.3784], ["Ga", 0.3333, 0.1667, 0.3784], ["Ga", 0.5, 0.5, 0.3784], ["Ga", 0.6667, 0.8333, 0.3784], ["Ga", 0.5, 0.0, 0.3784], ["Ga", 0.6667, 0.3333, 0.3784], ["Ga", 0.8333, 0.6667, 0.3784], ["Ga", 0.8333, 0.1667, 0.3784], ["N", 0.1667, 0.6667, 0.3647], ["N", 0.3333, 1.0, 0.3647], ["N", 0.1667, 0.1667, 0.3647], ["N", 0.3333, 0.5, 0.3647], ["N", 0.5, 0.8333, 0.3647], ["N", 0.5, 0.3333, 0.3647], ["N", 0.6667, 0.6667, 0.3647], ["N", 0.8333, 1.0, 0.3647], ["N", 0.6667, 0.1667, 0.3647], ["N", 0.8333, 0.5, 0.3647], ["N", 0.0, 0.8333, 0.3647], ["N", 1.0, 0.3333, 0.3647], ["H", 0.3333, 1.0, 0.3429], ["H", 0.1667, 0.1667, 0.3429], ["H", 0.3333, 0.5, 0.3429], ["H", 0.5, 0.8333, 0.3429], ["H", 0.6667, 0.6667, 0.3429], ["H", 0.6667, 0.1667, 0.3429], ["H", 0.8333, 0.5, 0.3429], ["H", 0.0, 0.8333, 0.3429], ["H", 1.0, 0.3333, 0.3429], ["Ga", 0.9994, 0.4949, 0.0017], ["Ga", 0.1637, 0.8319, 0.0009], ["Ga", 0.9989, 0.0006, 0.9984], ["Ga", 0.1681, 0.3328, 0.999], ["Ga", 0.3356, 0.6673, 0.0003], ["Ga", 0.3334, 0.1649, 0.997], ["Ga", 0.5056, 0.5029, 0.9996], ["Ga", 0.6682, 0.836, 0.002], ["Ga", 0.5003, 0.9992, 0.0006], ["Ga", 0.6656, 0.3312, 1.0], ["Ga", 0.8372, 0.6677, 0.0023], ["Ga", 0.8337, 0.167, 0.002], ["N", 0.1662, 0.6645, 0.0139], ["N", 0.3329, 0.0008, 0.0127], ["N", 0.17, 0.1676, 0.0126], ["N", 0.3356, 0.4991, 0.0126], ["N", 0.5003, 0.8328, 0.0145], ["N", 0.4979, 0.3313, 0.0123], ["N", 0.6698, 0.6692, 0.0147], ["N", 0.8352, 0.0015, 0.0143], ["N", 0.665, 0.166, 0.0147], ["N", 0.8331, 0.4983, 0.0143], ["N", 0.001, 0.837, 0.0143], ["N", 0.0038, 0.3315, 0.0144], ["Ga", 0.1668, 0.6665, 0.0557], ["Ga", 0.3334, 0.0009, 0.0551], ["Ga", 0.1674, 0.1668, 0.0547], ["Ga", 0.3335, 0.4996, 0.055], ["Ga", 0.5, 0.8333, 0.056], ["Ga", 0.4991, 0.3324, 0.0548], ["Ga", 0.6669, 0.667, 0.0561], ["Ga", 0.8343, 0.0003, 0.0558], ["Ga", 0.6661, 0.1666, 0.0559], ["Ga", 0.833, 0.4995, 0.0559], ["Ga", 0.0003, 0.8347, 0.0558], ["Ga", 0.0011, 0.333, 0.056], ["N", 0.0, 0.5, 0.0693], ["N", 0.1667, 0.8333, 0.0693], ["N", 0.0, 0.0, 0.0693], ["N", 0.1667, 0.3333, 0.0693], ["N", 0.3333, 0.6667, 0.0693], ["N", 0.3333, 0.1667, 0.0693], ["N", 0.5, 0.5, 0.0693], ["N", 0.6667, 0.8333, 0.0693], ["N", 0.5, 0.0, 0.0693], ["N", 0.6667, 0.3333, 0.0693], ["N", 0.8333, 0.6667, 0.0693], ["N", 0.8333, 0.1667, 0.0693], ["Ga", 0.0, 0.5, 0.1113], ["Ga", 0.1667, 0.8333, 0.1113], ["Ga", 0.0, 0.0, 0.1113], ["Ga", 0.1667, 0.3333, 0.1113], ["Ga", 0.3333, 0.6667, 0.1113], ["Ga", 0.3333, 0.1667, 0.1113], ["Ga", 0.5, 0.5, 0.1113], ["Ga", 0.6667, 0.8333, 0.1113], ["Ga", 0.5, 0.0, 0.1113], ["Ga", 0.6667, 0.3333, 0.1113], ["Ga", 0.8333, 0.6667, 0.1113], ["Ga", 0.8333, 0.1667, 0.1113], ["N", 0.1667, 0.6667, 0.125], ["N", 0.3333, 1.0, 0.125], ["N", 0.1667, 0.1667, 0.125], ["N", 0.3333, 0.5, 0.125], ["N", 0.5, 0.8333, 0.125], ["N", 0.5, 0.3333, 0.125], ["N", 0.6667, 0.6667, 0.125], ["N", 0.8333, 1.0, 0.125], ["N", 0.6667, 0.1667, 0.125], ["N", 0.8333, 0.5, 0.125], ["N", 0.0, 0.8333, 0.125], ["N", 1.0, 0.3333, 0.125], ["Ga", 0.1667, 0.6667, 0.1669], ["Ga", 0.3333, 1.0, 0.1669], ["Ga", 0.1667, 0.1667, 0.1669], ["Ga", 0.3333, 0.5, 0.1669], ["Ga", 0.5, 0.8333, 0.1669], ["Ga", 0.5, 0.3333, 0.1669], ["Ga", 0.6667, 0.6667, 0.1669], ["Ga", 0.8333, 1.0, 0.1669], ["Ga", 0.6667, 0.1667, 0.1669], ["Ga", 0.8333, 0.5, 0.1669], ["Ga", 0.0, 0.8333, 0.1669], ["Ga", 1.0, 0.3333, 0.1669], ["N", 0.0, 0.5, 0.1806], ["N", 0.1667, 0.8333, 0.1806], ["N", 0.0, 0.0, 0.1806], ["N", 0.1667, 0.3333, 0.1806], ["N", 0.3333, 0.6667, 0.1806], ["N", 0.3333, 0.1667, 0.1806], ["N", 0.5, 0.5, 0.1806], ["N", 0.6667, 0.8333, 0.1806], ["N", 0.5, 0.0, 0.1806], ["N", 0.6667, 0.3333, 0.1806], ["N", 0.8333, 0.6667, 0.1806], ["N", 0.8333, 0.1667, 0.1806], ["Ga", 0.0, 0.5, 0.2225], ["Ga", 0.1667, 0.8333, 0.2225], ["Ga", 0.0, 0.0, 0.2225], ["Ga", 0.1667, 0.3333, 0.2225], ["Ga", 0.3333, 0.6667, 0.2225], ["Ga", 0.3333, 0.1667, 0.2225], ["Ga", 0.5, 0.5, 0.2225], ["Ga", 0.6667, 0.8333, 0.2225], ["Ga", 0.5, 0.0, 0.2225], ["Ga", 0.6667, 0.3333, 0.2225], ["Ga", 0.8333, 0.6667, 0.2225], ["Ga", 0.8333, 0.1667, 0.2225], ["N", 0.1667, 0.6667, 0.2362], ["N", 0.3333, 1.0, 0.2362], ["N", 0.1667, 0.1667, 0.2362], ["N", 0.3333, 0.5, 0.2362], ["N", 0.5, 0.8333, 0.2362], ["N", 0.5, 0.3333, 0.2362], ["N", 0.6667, 0.6667, 0.2362], ["N", 0.8333, 1.0, 0.2362], ["N", 0.6667, 0.1667, 0.2362], ["N", 0.8333, 0.5, 0.2362], ["N", 0.0, 0.8333, 0.2362], ["N", 1.0, 0.3333, 0.2362], ["H", 0.3333, 1.0, 0.2581], ["H", 0.1667, 0.1667, 0.2581], ["H", 0.3333, 0.5, 0.2581], ["H", 0.5, 0.8333, 0.2581], ["H", 0.6667, 0.6667, 0.2581], ["H", 0.6667, 0.1667, 0.2581], ["H", 0.8333, 0.5, 0.2581], ["H", 0.0, 0.8333, 0.2581], ["H", 1.0, 0.3333, 0.2581], ["O", 0.2264, 0.0415, 0.689], ["O", 0.3579, 0.3037, 0.7949], ["Al", 0.7871, 0.3549, 0.8856], ["In", 0.0891, 0.4026, 0.8298], ["In", 0.3438, 0.6485, 0.7682], ["O", 0.8748, 0.0748, 0.7478], ["In", 0.8903, 0.226, 0.717], ["O", 0.8047, 0.1487, 0.6403], ["In", 0.2293, 0.3983, 0.7277], ["O", 0.2776, 0.5516, 0.8091], ["In", 0.9229, 0.0214, 0.8246], ["In", 0.7894, 0.0951, 0.8774], ["O", 0.082, 0.0348, 0.784], ["O", 0.4133, 0.1629, 0.7413], ["O", 0.6671, 0.3197, 0.6403], ["O", 0.8095, 0.8367, 0.6891], ["O", 0.9511, 0.4069, 0.8696], ["N", 0.6516, 0.462, 0.6933], ["O", 0.1935, 0.1503, 0.9077], ["In", 0.638, 0.3072, 0.7224], ["Al", 0.0681, 0.5867, 0.8783], ["O", 0.3132, 0.1644, 0.9555], ["Al", 0.299, 0.1688, 0.7158], ["O", 0.9559, 0.1332, 0.6841], ["Al", 0.5298, 0.2884, 0.8629], ["O", 0.7041, 0.442, 0.8686], ["O", 0.1965, 0.8659, 0.6406], ["In", 0.1871, 0.6901, 0.6608], ["O", 0.3384, 0.6696, 0.9609], ["O", 0.5005, 0.5193, 0.6401], ["O", 0.8179, 0.1778, 0.9631], ["O", 0.6851, 0.8413, 0.9618], ["In", 0.4964, 0.3366, 0.6621], ["In", 0.9919, 0.6418, 0.9401], ["O", 0.0081, 0.0257, 0.9599], ["O", 0.6712, 0.3264, 0.9605], ["O", 0.1499, 0.8154, 0.9618], ["O", 0.5052, 0.7916, 0.8061], ["N", 0.3658, 0.8869, 0.8363], ["O", 0.8427, 0.6783, 0.9622], ["O", 0.7895, 0.1042, 0.8333], ["O", 0.3459, 0.6698, 0.638], ["O", 0.7906, 0.2951, 0.687], ["O", 0.3215, 0.8521, 0.6869], ["Al", 0.1873, 0.1844, 0.8042], ["Al", 0.3451, 0.7047, 0.8319], ["N", 0.155, 0.6391, 0.9133], ["O", 0.1574, 0.3078, 0.6399], ["Al", 0.4984, 0.6741, 0.6507], ["O", 0.2948, 0.8148, 0.7757], ["O", 0.4945, 0.9805, 0.9614], ["Al", 0.8673, 0.7618, 0.717], ["O", 0.9203, 0.4122, 0.8064], ["In", 0.3161, 0.8258, 0.9386], ["In", 0.6873, 0.9622, 0.7701], ["In", 0.0103, 0.6405, 0.8212], ["O", 0.5968, 0.3867, 0.7651], ["Al", 0.3463, 0.1353, 0.9177], ["In", 0.7906, 0.6551, 0.8738], ["O", 0.4541, 0.4067, 0.8537], ["Al", 0.6332, 0.747, 0.817], ["O", 0.1659, 0.0986, 0.8385], ["Al", 0.592, 0.5446, 0.7637], ["O", 0.5724, 0.306, 0.8207], ["O", 0.7081, 0.762, 0.8514], ["O", 0.1797, 0.3371, 0.8655], ["O", 0.6555, 0.8313, 0.6408], ["Al", 0.0165, 0.0432, 0.75], ["Al", 0.4993, 0.4156, 0.8175], ["In", 0.7196, 0.2369, 0.818], ["Al", 0.3525, 0.4683, 0.8709], ["O", 0.8289, 0.6575, 0.6388], ["O", 0.5989, 0.0779, 0.7874], ["Al", 0.908, 0.8013, 0.6618], ["N", 0.6034, 0.9313, 0.8982], ["O", 0.1717, 0.3256, 0.9577], ["In", 0.5482, 0.5648, 0.7079], ["Al", 0.4272, 0.9429, 0.7984], ["O", 0.6514, 0.2005, 0.8648], ["Al", 0.8055, 0.9818, 0.6651], ["O", 0.164, 0.1826, 0.7347], ["O", 0.4962, 0.2784, 0.9037], ["O", 0.5567, 0.5392, 0.9615], ["O", 0.4761, 0.6784, 0.6874], ["O", 0.9855, 0.6329, 0.7762], ["In", 0.8297, 0.5015, 0.6673], ["Al", 0.345, 0.0077, 0.6646], ["In", 0.9992, 0.3265, 0.66], ["O", 0.3344, 0.1612, 0.6405], ["In", 0.2229, 0.505, 0.9328], ["O", 0.8251, 0.3337, 0.7465], ["N", 0.958, 0.966, 0.6426], ["Al", 0.7051, 0.7033, 0.9493], ["O", 0.4975, 0.0245, 0.6411], ["O", 0.1293, 0.4841, 0.7574], ["N", 0.4279, 0.5282, 0.7471], ["O", 0.0838, 0.402, 0.7014], ["O", 0.9515, 0.0533, 0.8709], ["O", 0.351, 0.0612, 0.7975], ["In", 0.4659, 0.9883, 0.8741], ["Al", 0.4503, 0.2224, 0.7773], ["In", 0.6714, 0.0068, 0.9403], ["O", 0.7923, 0.2275, 0.9116], ["O", 0.382, 0.5166, 0.9071], ["O", 0.9779, 0.4654, 0.9622], ["O", 0.7235, 0.6645, 0.7403], ["N", 0.6948, 0.6598, 0.9116], ["O", 0.5934, 0.5823, 0.8018], ["Al", 0.9669, 0.4656, 0.7672], ["O", 0.0585, 0.2293, 0.8084], ["Al", 0.8212, 0.3259, 0.9448], ["O", 0.3766, 0.1163, 0.8607], ["In", 0.1371, 0.1324, 0.6627], ["In", 0.4997, 0.8679, 0.7029], ["Al", 0.2649, 0.9947, 0.833], ["In", 0.1245, 0.8554, 0.7722], ["In", 0.5673, 0.7284, 0.8913], ["O", 0.4194, 0.642, 0.858], ["O", 0.0034, 0.8833, 0.7392], ["O", 0.1035, 0.8521, 0.8179], ["O", 0.6807, 0.0206, 0.6854], ["Al", 0.1344, 0.1604, 0.8721], ["O", 0.777, 0.8761, 0.7971], ["O", 0.8253, 0.4649, 0.9182], ["In", 0.6181, 0.4425, 0.9297], ["O", 0.5096, 0.1516, 0.6854], ["O", 0.5222, 0.836, 0.745], ["O", 0.3493, 0.3271, 0.6958], ["Al", 0.6534, 0.1532, 0.6625], ["O", 0.9803, 0.6765, 0.8659], ["O", 0.3463, 0.9811, 0.9106], ["N", 0.0081, 0.5128, 0.6446], ["O", 0.1624, 0.6157, 0.8463], ["Al", 0.153, 0.1633, 0.9452], ["O", 0.9484, 0.7097, 0.6898]]}, "definitions": "The barrier for holes is the channel's valence edge less the insulator's, and that for electrons is the insulator's conduction edge less the channel's. By our own rule, the glass's valence edge passes over one filled level for every 20 anions, which in oxides usually puts it 0.2 to 0.7 eV under the highest, and with nitrogen can put it further. Its conduction edge passes over up to as many empty levels that are spread over fewer than ten atoms.", "notes_on_the_results": {"known_limit": "Against 12 measured cases on GaN and SiC, ten of this method's conduction edges were within about 0.8 eV, as often high as low. MgO's was about 3 eV too low, and that of an oxide of Al and Ti 1.5 eV too high. So a change in the barrier for electrons between insulators was no better than predicting none. "}, "run_times": ["r²SCAN and HSE06 on the channel's crystal (4 atoms): 11 s on 16 vCPUs (Intel Xeon).", "melt, quench and vibrations of the glass with PET-MAD, 6 runs (121 atoms): 1,070 to 2,894 s each on 4 vCPUs (AMD EPYC, Intel Xeon).", "r²SCAN relaxation of the glass in the DFT code, 6 runs (121 atoms): 257 to 461 s each on 16 vCPUs (Intel Xeon).", "levels of the glass in the DFT code, once with HSE06 and twice with dielectric-dependent PBE0, 6 runs (121 atoms): 355 to 848 s each on 16 vCPUs (Intel Xeon).", "melt and quench of the insulator on the channel with PET-MAD, 10 runs (303 atoms): 591 to 1,480 s each on 16 vCPUs (AMD EPYC, Intel Xeon).", "r²SCAN relaxation of the stack in the DFT code, 10 runs (393 atoms): 342 to 1,116 s each on 16 vCPUs (Intel Xeon)."]}